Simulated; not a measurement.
{"material": "amorphous Si₆₉Al₃₁ oxide", "family": "silicate glasses and oxynitrides", "design": {"base": "Si", "second": "Al", "second_percent": 31, "third": null, "third_percent": 0, "fourth": null, "fourth_percent": 0, "nitrogen": 0}, "nominal_atomic_percent": {"Al": 10.9, "O": 64.85, "Si": 24.25}, "method": "One cell of this glass, which learned potentials quenched from the melt and DFT then relaxed. One cell's values scatter about the glass's. Springs kept the hot anions from pairing. So fast a quench leaves more disorder than a real glass has, and the composition may really crystallise or unmix. VASP then calculated the cells in r²SCAN+rVV10 at one k-point, without spin. A cell counts as relaxed if no force is over 0.15 eV/Å. A learned potential proposes how the ions follow a strain or a field, and directions in which it slides are pinned. That can leave one cell's modulus a fifth too high. The moduli are Voigt's averages, an upper bound. Neighbours are counted within 1.32 times the cation's usual distance to its three nearest anions, and their means are over the cations. The mean bond length averages each kind of bond's median. The formation energy is from the elements' crystals and molecules, whose runs had their own cutoff and k-meshes, with no correction. The electrons' responses are plain r²SCAN's. The spectrum is of independent electrons on a finer mesh, with the empty bands raised by HSE06's shift. Tauc's line is fitted where α is 30,000 to 200,000 per cm, and no gap is given where it ends well below the cells' lowest transitions. The index is at 633 nm, from ε∞ in a finite field, with that spectrum's dispersion.", "check_against_measurements": {"summary": "Against measurements on dense films and bulk glasses of oxides and oxynitrides, this method's mean error, and its root-mean-square error in a change, were: density 1% low and 5% (45 cases); Young's modulus 18% low and 21% (29 cases); index 1% high and 3% (34 cases); dielectric constant κ 3% low and 37% (76 cases); Tauc gap 13% low and 23% (31 cases, and 1 with no value). Over amorphous materials of all sorts, they were 1% high and 2% for 50 bond lengths, and 1% high and 13% for 53 coordination numbers. No formation energy or thermal conductivity was compared.", "properties": {"density": {"bar": "met", "least_change_taken_as_resolved": "12%"}, "Young's modulus": {"bar": "missed, with an error in a change of 21% (23% among films), against a bar of 11% and 64% for predicting no change", "least_change_taken_as_resolved": "26%"}, "refractive index": {"bar": "missed, with an error in a change of 4.1% among films, against a bar of 3.5% and 19% for predicting no change", "least_change_taken_as_resolved": "7%"}, "dielectric constant κ": {"bar": "missed, with an error in a change of 37% (45% among films), against a bar of 15% and 90% for predicting no change", "least_change_taken_as_resolved": "45%"}, "Tauc gap": {"bar": "missed, with an error in a change of 23%, against a bar of 9% and 39% for predicting no change", "least_change_taken_as_resolved": "26%"}, "mean bond length": {"bar": "missed, with an error in a change of 2.7% among films, against a bar of 2% and 22% for predicting no change", "least_change_taken_as_resolved": "4%"}, "mean coordination number": {"bar": "missed, with an error in a change of 13% (15% among films), against a bar of 10% and 69% for predicting no change", "least_change_taken_as_resolved": "17%"}}}, "atoms_in_the_cell": {"Al": 12, "O": 66, "Si": 24}, "density_g_per_cm3": 2.254, "youngs_modulus_gpa": 76.465, "mean_coordination": 4.111, "mean_bond_length_angstrom": 1.678, "formation_energy_ev_per_atom": -3.006, "static_dielectric_constant": 4.285, "refractive_index": 1.473, "tauc_gap_ev": 6.935, "bulk_modulus_gpa": 44.575, "shear_modulus_gpa": 31.49, "electronic_dielectric_constant": 2.147, "hse06_gap_between_levels_at_gamma_ev": 5.831, "failures": [], "structure_from_the_learned_potential": {"cubic_cell_side_angstrom": 11.448, "positions_angstrom": {"Al": [[2.68, 8.152, 7.507], [6.293, 1.12, 2.262], [9.297, 2.67, 0.995], [7.308, 8.663, 10.261], [4.146, 1.412, 4.989], [0.063, 3.902, 2.052], [1.0, 8.408, 4.509], [9.843, 9.643, 9.145], [10.4, 8.911, 2.869], [1.259, 6.942, 2.185], [9.624, 5.859, 2.221], [0.307, 7.617, 9.253]], "O": [[9.678, 4.038, 2.063], [10.459, 3.403, 5.11], [2.099, 1.777, 10.898], [6.122, 9.995, 7.419], [11.373, 7.669, 11.009], [0.852, 10.852, 7.091], [5.788, 9.783, 4.876], [5.911, 7.624, 6.471], [5.727, 4.115, 6.103], [10.392, 8.216, 8.413], [0.685, 5.972, 8.9], [9.687, 7.783, 1.711], [5.698, 0.909, 5.733], [7.237, 5.523, 10.267], [6.248, 1.522, 10.651], [1.282, 10.066, 4.704], [6.187, 11.24, 1.149], [6.482, 10.328, 10.066], [11.443, 5.707, 2.272], [4.145, 0.002, 10.899], [3.777, 3.056, 4.735], [0.329, 3.465, 9.849], [10.382, 5.93, 5.958], [3.69, 5.65, 5.461], [11.214, 10.658, 9.533], [3.998, 4.214, 1.264], [0.593, 2.752, 3.196], [9.822, 1.301, 3.852], [8.533, 10.562, 8.522], [2.911, 4.87, 10.322], [6.326, 5.376, 1.261], [7.244, 5.636, 7.508], [5.278, 4.842, 3.554], [9.704, 5.039, 9.285], [8.61, 3.434, 11.081], [6.549, 0.871, 8.256], [1.443, 3.96, 0.766], [6.094, 2.809, 2.054], [0.65, 8.549, 2.605], [3.771, 9.136, 6.622], [9.561, 10.387, 2.715], [9.31, 6.039, 0.213], [4.689, 5.021, 8.323], [11.254, 3.946, 7.458], [2.33, 11.411, 9.084], [7.354, 7.974, 8.685], [8.458, 1.27, 1.671], [9.047, 8.83, 10.714], [4.192, 1.928, 9.136], [2.438, 6.385, 1.074], [4.837, 6.375, 10.655], [8.446, 7.602, 6.155], [6.763, 7.763, 0.157], [1.537, 8.901, 8.675], [10.561, 8.185, 4.561], [1.937, 6.914, 3.858], [7.38, 0.229, 3.63], [2.93, 0.442, 5.66], [6.507, 3.338, 8.585], [0.48, 1.143, 5.285], [1.216, 4.854, 5.423], [8.938, 6.312, 3.767], [1.706, 7.448, 6.148], [4.966, 0.594, 3.447], [3.249, 7.051, 8.669], [11.061, 2.37, 0.67]], "Si": [[1.439, 11.344, 5.66], [2.18, 6.118, 5.269], [6.014, 11.343, 4.553], [5.748, 0.035, 11.114], [3.181, 0.953, 9.99], [6.054, 4.56, 7.618], [2.795, 4.952, 0.489], [11.242, 4.658, 8.89], [11.169, 4.537, 5.98], [5.429, 4.264, 2.052], [9.508, 6.982, 5.113], [1.074, 10.511, 8.629], [6.985, 10.815, 8.443], [6.272, 6.26, 11.356], [0.867, 2.769, 11.161], [4.616, 4.39, 4.96], [3.895, 5.847, 9.442], [9.877, 7.651, 0.093], [5.331, 9.124, 6.322], [5.84, 2.001, 9.14], [7.295, 7.235, 7.252], [8.92, 0.362, 2.958], [8.697, 4.91, 10.518], [11.12, 2.132, 4.348]]}}, "structure_relaxed_by_dft": {"cubic_cell_side_angstrom": 11.481, "positions_angstrom": {"Al": [[2.68, 8.167, 7.515], [6.427, 1.154, 2.264], [9.313, 2.693, 1.003], [7.319, 8.693, 10.276], [4.201, 1.417, 4.953], [0.053, 3.929, 2.032], [0.966, 8.383, 4.565], [9.839, 9.646, 9.112], [10.452, 8.935, 2.866], [1.259, 6.944, 2.221], [9.636, 5.879, 2.195], [0.271, 7.62, 9.193]], "O": [[9.702, 4.055, 2.067], [10.515, 3.371, 5.122], [2.096, 1.789, 10.934], [6.008, 10.036, 7.521], [11.374, 7.648, 10.951], [0.957, 11.02, 7.151], [5.856, 9.858, 4.939], [5.935, 7.674, 6.486], [5.71, 4.144, 6.129], [10.391, 8.23, 8.36], [0.684, 5.981, 8.837], [9.758, 7.833, 1.68], [5.742, 0.952, 5.753], [7.241, 5.543, 10.298], [6.273, 1.532, 10.68], [1.243, 10.038, 4.806], [6.285, 11.289, 1.165], [6.503, 10.372, 10.112], [11.454, 5.733, 2.228], [4.18, 0.028, 11.021], [3.79, 3.057, 4.732], [0.342, 3.512, 9.889], [10.406, 5.916, 5.904], [3.681, 5.657, 5.45], [11.209, 10.664, 9.505], [4.026, 4.211, 1.256], [0.639, 2.82, 3.191], [9.955, 1.297, 3.799], [8.51, 10.549, 8.497], [2.907, 4.92, 10.368], [6.341, 5.408, 1.266], [7.235, 5.651, 7.538], [5.296, 4.844, 3.558], [9.742, 5.107, 9.371], [8.625, 3.455, 11.121], [6.574, 0.883, 8.288], [1.456, 3.978, 0.77], [6.16, 2.836, 2.04], [0.673, 8.557, 2.646], [3.755, 9.123, 6.58], [9.618, 10.415, 2.699], [9.292, 6.071, 0.242], [4.675, 5.077, 8.351], [11.142, 3.934, 7.509], [2.349, 11.339, 9.248], [7.359, 7.998, 8.7], [8.471, 1.295, 1.709], [9.067, 8.842, 10.697], [4.186, 1.878, 9.181], [2.463, 6.388, 1.138], [4.844, 6.401, 10.701], [8.459, 7.583, 6.158], [6.781, 7.797, 0.146], [1.492, 8.916, 8.631], [10.563, 8.188, 4.556], [1.831, 6.841, 3.914], [7.481, 0.244, 3.688], [3.006, 0.382, 5.568], [6.46, 3.354, 8.614], [0.57, 1.148, 5.245], [1.228, 4.806, 5.582], [8.938, 6.339, 3.732], [1.692, 7.433, 6.189], [5.079, 0.629, 3.446], [3.258, 7.119, 8.725], [11.087, 2.41, 0.671]], "Si": [[1.497, 11.37, 5.663], [2.151, 6.085, 5.33], [6.097, 11.412, 4.584], [5.793, 0.049, 11.178], [3.189, 0.922, 10.079], [6.033, 4.585, 7.646], [2.812, 4.967, 0.51], [11.251, 4.68, 8.921], [11.169, 4.514, 6.023], [5.46, 4.277, 2.049], [9.51, 6.979, 5.093], [1.08, 10.538, 8.66], [6.963, 10.846, 8.475], [6.284, 6.293, 11.392], [0.874, 2.796, 11.198], [4.62, 4.401, 4.962], [3.893, 5.895, 9.486], [9.898, 7.673, 0.061], [5.329, 9.168, 6.347], [5.835, 1.997, 9.17], [7.308, 7.249, 7.269], [8.995, 0.363, 2.971], [8.702, 4.938, 10.572], [11.225, 2.146, 4.332]]}}, "run_times": ["melt and quench on the learned potential PET-MAD-S 1.6 (with VASP's single points, to correct its pressure), 6 runs (97 to 102 atoms): 2,769 to 5,760 s each on 4 vCPUs (AMD EPYC, Intel Xeon).", "r²SCAN+rVV10 relaxation in VASP, 6 runs (97 to 102 atoms): 228 to 786 s each on 16 vCPUs (AMD EPYC, Intel Xeon).", "r²SCAN response to a field in VASP, 4 runs (97 to 102 atoms): 565 to 1,538 s each on 16 vCPUs (AMD EPYC, Intel Xeon).", "r²SCAN+rVV10 force constants in VASP, 4 runs (97 to 102 atoms): 450 to 543 s each on 16 vCPUs (AMD EPYC, Intel Xeon).", "r²SCAN+rVV10 elastic constants in VASP, 6 runs (97 to 102 atoms): 591 to 1,081 s each on 16 vCPUs (AMD EPYC, Intel Xeon).", "HSE06 levels in VASP, 4 runs (97 to 102 atoms): 86 to 143 s each on 16 vCPUs (AMD EPYC).", "r²SCAN optical spectrum in VASP, 4 runs (97 to 102 atoms): 434 to 539 s each on 16 vCPUs (AMD EPYC, Intel Xeon).", "r²SCAN response to a field in VASP (again, by damped steps, as the Born charges had missed their sum rule), 2 runs (97 to 102 atoms): 1,861 to 1,974 s each on 16 vCPUs (AMD EPYC)."]}